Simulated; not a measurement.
{"material": "amorphous SiO₂/largely crystalline HfO₂ with an oxide layer of 75% Mo and 25% In", "family": "dipole layers between amorphous silica and largely crystalline hafnia", "design": {"dopant": "Mo", "codopant": "In", "share": 25}, "added_cations_1e14_per_cm2": {"In": 1.81, "Mo": 5.44}, "method": "Learned potentials made this structure. NEP89 quenched the two films, and PET-MAD relaxed them, and then, with every mass set to 25 u, melted the middle of the stack at 5000 K, held it at 3200 K for 4.5 ps, cooled it to 1400 K in 9 ps and then to 100 K, and relaxed it. r²SCAN at 500 eV (PAW, Γ point, dipole correction) then relaxed it for up to 12 steps, towards 0.12 eV/Å. Atoms tagged 0 stayed where the potentials put them, and those tagged 2 moved as one body. The undoped stacks' and crystalline oxides' values were calculated beforehand in the DFT code, with the same PAW files. A threshold shift is the vacuum step of a blank, which is the same stack with a layer of HfO₂, less this stack's.", "check_against_measurements": "This method missed its check: for six elements, differences between mean shifts were 0.32 V off, where 0.25 was allowed and predicting no change gives 0.44. That supports a large change's direction, and not its size. The other quantities are unchecked. No measured shift was compared for In. No measured shift was compared for Mo.", "limits": "There is no silicon channel, gate metal or fixed charge, and the layer was put at the interface by hand. The potentials have no explicit long-range electrostatics. PET-MAD's energies favour large dipoles more than r²SCAN's do, so it probably exaggerates differences between layers. The slab's free faces can set its gap. The melt's height is fixed by an assumed volume for each oxide, which the added thickness mostly repeats.", "note": "This is one small glass. Its step scatters from glass to glass by 0.6 to 1.2 V, depending on the layer, so only the mean of many is a prediction. A state's shares are as the DFT code divides it among the atoms, and another division would give other shares.", "zero_of_the_shifts": "The blank only adds HfO₂ to HfO₂, which should shift nothing, yet its vacuum step lies 0.26 ± 0.05 V from that of the stack with no layer, for an unknown cause. So the zero of these shifts is unsure by about that much, and those from the blank were mostly more negative than the measured ones.", "threshold_shift_of_all_cells_V": {"mean": -0.289, "standard_error": 0.073, "cells": 125, "mean_from_the_stack_with_no_layer": -0.028}, "r2SCAN": {"vacuum_step_hafnia_less_silica_eV": -1.118, "slab_gap_eV": 2.245, "highest_filled_state_shares": {"Si": 0.0, "O": 0.95, "Hf": 0.04, "Mo": 0.0, "In": 0.01}, "lowest_empty_state_shares": {"Si": 0.0, "O": 0.38, "Hf": 0.03, "Mo": 0.59, "In": 0.01}, "threshold_shift_V": -0.301, "largest_force_left_eV_per_angstrom": 0.118, "dopants": {"In": {"effective_coordination_number": 5.18, "oxygen_bond_angstrom": 2.139, "share_of_its_oxygens_on_Si": 0.0, "share_of_its_oxygens_on_Hf": 0.73}, "Mo": {"effective_coordination_number": 4.18, "oxygen_bond_angstrom": 1.804, "share_of_its_oxygens_on_Si": 0.04, "share_of_its_oxygens_on_Hf": 0.58}}, "Si_O_Si_bridges": 47, "oxygens_on_one_Si": 2, "O_O_bonds": 0}, "structure_from_the_learned_potentials": {"cell_angstrom": [10.5, 10.5, 30.0], "elements": "Si O O Si Si Si Si O O Si Si O Si O O O O O O Si O O Si O O O O Si O Si O Si O O O O O O Si O O O Si O Si O Si Si O Si O Si Si O O Si O O O O O O O Si O Si O O O O O O O O O Hf Hf Hf O O O Hf O Hf O Hf O Hf Hf Hf O O O Hf O O Hf Hf O O Hf Hf O O O Hf O O Hf O O Hf O O O O O Hf Hf O O Hf O O Hf O O Hf Hf O O O O O O O O O O O Hf O O O O O Mo O In Mo O O O In O O O O O O O O O Mo O O O O Mo Mo Mo O O", "tags": "00011000001101010111011001100101111101110100111110001101111001001010101012121222221222212211211211212121112211121121212211221222211121121121112211111111111111111111111111111", "positions_angstrom": [[0.76, 0.581, 5.713], [4.452, 4.374, 7.879], [8.65, 3.185, 6.602], [3.606, 3.592, 12.049], [9.955, 5.162, 10.1], [4.683, 7.5, 6.413], [5.706, 1.906, 5.806], [0.191, 9.733, 6.42], [2.17, 0.05, 5.061], [8.631, 1.666, 6.013], [6.211, 7.145, 10.395], [4.668, 6.997, 10.05], [9.533, 9.768, 7.562], [1.652, 10.063, 15.2], [4.379, 6.017, 5.8], [0.627, 4.298, 10.834], [1.183, 1.844, 6.638], [1.717, 0.33, 10.703], [8.845, 5.519, 11.216], [8.347, 1.313, 11.807], [5.341, 3.475, 5.541], [5.765, 10.229, 9.166], [7.73, 5.704, 12.374], [3.704, 10.429, 7.316], [3.813, 7.754, 7.768], [5.87, 1.888, 17.646], [0.046, 6.629, 9.709], [9.352, 4.511, 7.206], [2.787, 3.875, 5.902], [0.894, 4.789, 12.351], [4.206, 8.718, 5.422], [8.819, 3.321, 12.919], [10.318, 9.93, 8.979], [7.646, 4.37, 13.283], [2.874, 5.168, 16.087], [6.917, 0.65, 11.442], [7.197, 1.58, 5.263], [6.512, 8.605, 11.03], [3.239, 4.308, 8.984], [6.4, 6.071, 11.578], [8.646, 0.603, 7.256], [3.731, 4.042, 10.49], [1.56, 3.396, 6.85], [2.054, 3.38, 8.395], [3.344, 7.167, 9.188], [2.329, 4.294, 12.863], [0.922, 7.405, 10.824], [3.244, 0.84, 10.89], [2.292, 7.962, 10.129], [7.62, 7.162, 7.561], [9.89, 1.242, 5.02], [4.726, 0.668, 8.346], [5.89, 10.07, 10.794], [3.291, 2.007, 11.995], [8.622, 8.436, 7.558], [0.243, 10.168, 10.521], [7.147, 6.864, 9.094], [3.806, 1.401, 9.46], [8.861, 3.043, 16.504], [9.582, 4.357, 8.802], [0.354, 4.46, 6.571], [0.245, 8.762, 11.331], [4.675, 0.869, 5.086], [4.265, 4.461, 6.255], [9.572, 0.473, 11.239], [3.661, 10.243, 5.691], [2.584, 5.78, 8.947], [8.454, 5.859, 6.977], [0.976, 6.448, 12.185], [5.608, 1.663, 7.423], [8.574, 2.872, 11.326], [6.298, 7.531, 6.674], [0.254, 5.073, 17.57], [6.517, 1.544, 24.978], [4.847, 4.985, 21.269], [5.079, 1.543, 23.452], [4.114, 5.356, 14.509], [10.335, 5.038, 23.448], [6.192, 10.292, 23.165], [8.962, 5.037, 24.916], [3.666, 6.798, 22.972], [10.329, 1.542, 23.449], [4.356, 10.224, 11.35], [5.077, 8.544, 23.458], [3.664, 10.296, 22.97], [7.665, 10.291, 24.55], [8.924, 3.283, 22.964], [8.668, 10.289, 20.828], [7.667, 6.791, 24.55], [7.668, 3.288, 24.548], [5.198, 3.979, 15.805], [7.447, 5.191, 21.103], [3.706, 8.548, 24.93], [1.702, 6.447, 16.963], [10.046, 1.677, 21.169], [8.917, 6.793, 22.965], [8.467, 3.308, 20.94], [0.765, 8.518, 19.607], [1.265, 8.543, 24.977], [7.182, 6.793, 19.388], [2.415, 6.793, 24.554], [0.65, 5.024, 19.688], [6.2, 3.291, 23.157], [1.668, 3.266, 19.448], [2.002, 6.631, 19.035], [6.09, 1.342, 19.64], [0.951, 3.29, 23.157], [6.523, 5.039, 24.978], [3.316, 3.298, 20.819], [2.028, 10.195, 19.358], [9.367, 3.789, 19.17], [2.416, 3.29, 24.551], [2.267, 8.365, 21.0], [6.647, 3.353, 19.9], [0.944, 6.792, 23.164], [9.986, 4.986, 21.36], [0.942, 10.294, 23.164], [8.638, 6.922, 20.92], [2.412, 10.294, 24.554], [8.958, 8.543, 24.92], [7.546, 1.485, 21.138], [0.889, 1.363, 19.606], [3.708, 1.543, 24.926], [3.673, 3.289, 22.968], [3.456, 6.717, 20.813], [6.192, 6.794, 23.166], [1.271, 5.04, 24.977], [10.329, 8.543, 23.45], [5.084, 5.04, 23.453], [10.08, 8.569, 21.342], [4.728, 10.329, 19.404], [5.53, 6.616, 15.236], [8.914, 10.293, 22.963], [7.557, 8.596, 21.109], [2.255, 5.075, 21.095], [6.518, 8.542, 24.98], [4.788, 1.661, 21.244], [9.514, 10.471, 16.014], [1.265, 1.546, 24.978], [3.264, 2.171, 16.738], [3.406, 10.19, 20.856], [10.044, 10.217, 19.366], [3.711, 5.042, 24.922], [8.958, 1.538, 24.923], [10.228, 4.102, 13.259], [10.162, 8.579, 13.975], [4.606, 3.066, 17.194], [8.23, 8.271, 15.866], [6.078, 8.648, 19.492], [8.884, 4.503, 17.3], [2.327, 1.491, 21.078], [4.353, 3.785, 18.953], [4.991, 9.456, 14.861], [1.75, 8.207, 14.23], [4.778, 6.377, 19.224], [4.769, 8.416, 21.25], [0.521, 6.786, 15.379], [0.839, 1.288, 17.52], [5.728, 8.528, 17.418], [7.082, 4.769, 17.953], [3.264, 7.002, 13.776], [3.102, 7.925, 16.397], [4.746, 4.122, 13.014], [6.174, 5.212, 19.613], [0.702, 8.586, 17.474], [8.797, 5.673, 15.925], [8.133, 6.89, 13.388], [7.346, 10.35, 19.25], [0.556, 10.268, 16.618], [9.186, 7.364, 14.841], [4.861, 8.162, 15.94], [9.987, 6.836, 19.46], [8.583, 1.767, 13.402]]}, "structure_after_r2SCAN": {"cell_angstrom": [10.5, 10.5, 30.0], "elements": "Si O O Si Si Si Si O O Si Si O Si O O O O O O Si O O Si O O O O Si O Si O Si O O O O O O Si O O O Si O Si O Si Si O Si O Si Si O O Si O O O O O O O Si O Si O O O O O O O O O Hf Hf Hf O O O Hf O Hf O Hf O Hf Hf Hf O O O Hf O O Hf Hf O O Hf Hf O O O Hf O O Hf O O Hf O O O O O Hf Hf O O Hf O O Hf O O Hf Hf O O O O O O O O O O O Hf O O O O O Mo O In Mo O O O In O O O O O O O O O Mo O O O O Mo Mo Mo O O", "tags": "00011000001101010111011001100101111101110100111110001101111001001010101012121222221222212211211211212121112211121121212211221222211121121121112211111111111111111111111111111", "positions_angstrom": [[0.76, 0.581, 5.713], [4.452, 4.374, 7.879], [8.65, 3.185, 6.602], [3.723, 3.533, 12.032], [10.1, 5.166, 10.036], [4.683, 7.5, 6.413], [5.706, 1.906, 5.806], [0.191, 9.733, 6.42], [2.17, 0.05, 5.061], [8.631, 1.666, 6.013], [6.344, 7.235, 10.454], [4.8, 7.033, 10.103], [9.533, 9.768, 7.562], [2.611, 10.24, 14.987], [4.379, 6.017, 5.8], [0.75, 4.267, 10.751], [1.183, 1.844, 6.638], [1.716, 0.285, 10.758], [8.998, 5.564, 11.132], [8.369, 1.396, 11.82], [5.341, 3.475, 5.541], [5.783, 10.262, 9.166], [8.099, 5.935, 12.406], [3.704, 10.429, 7.316], [3.813, 7.754, 7.768], [7.102, 2.054, 17.383], [0.217, 6.603, 9.599], [9.352, 4.511, 7.206], [2.787, 3.875, 5.902], [1.056, 4.764, 12.261], [4.206, 8.718, 5.422], [8.914, 3.417, 12.895], [10.304, 10.012, 8.97], [7.876, 4.598, 13.304], [3.83, 5.39, 15.822], [6.921, 0.78, 11.425], [7.197, 1.58, 5.263], [6.643, 8.726, 11.003], [3.27, 4.274, 9.003], [6.678, 6.333, 11.763], [8.646, 0.603, 7.256], [3.848, 3.933, 10.456], [1.56, 3.396, 6.85], [2.054, 3.38, 8.395], [3.461, 7.177, 9.239], [2.475, 4.281, 12.773], [1.008, 7.408, 10.762], [3.246, 0.805, 10.904], [2.402, 8.006, 10.152], [7.62, 7.162, 7.561], [9.89, 1.242, 5.02], [4.726, 0.668, 8.346], [5.938, 10.148, 10.793], [3.333, 1.96, 12.014], [8.622, 8.436, 7.558], [0.218, 10.17, 10.526], [7.204, 6.882, 9.117], [3.777, 1.357, 9.461], [9.965, 3.206, 16.26], [9.582, 4.357, 8.802], [0.354, 4.46, 6.571], [0.176, 8.7, 11.187], [4.675, 0.869, 5.086], [4.265, 4.461, 6.255], [9.574, 0.485, 11.297], [3.661, 10.243, 5.691], [2.702, 5.778, 9.071], [8.454, 5.859, 6.977], [1.12, 6.421, 12.095], [5.608, 1.663, 7.423], [8.627, 2.943, 11.316], [6.298, 7.531, 6.674], [1.348, 5.271, 17.349], [7.69, 1.709, 24.745], [6.034, 5.153, 21.027], [6.252, 1.708, 23.219], [4.998, 5.498, 14.246], [11.508, 5.203, 23.215], [7.364, 10.457, 22.932], [10.135, 5.202, 24.683], [4.839, 6.963, 22.74], [11.502, 1.708, 23.216], [4.394, 10.206, 11.361], [6.25, 8.709, 23.225], [4.837, 10.461, 22.737], [8.838, 10.456, 24.317], [10.097, 3.448, 22.732], [9.837, 10.466, 20.584], [8.84, 6.956, 24.317], [8.841, 3.453, 24.315], [6.171, 4.188, 15.612], [8.613, 5.36, 20.911], [4.879, 8.713, 24.697], [2.708, 6.686, 16.727], [11.208, 1.839, 20.933], [10.09, 6.958, 22.732], [9.635, 3.476, 20.715], [1.936, 8.681, 19.397], [2.438, 8.708, 24.744], [8.31, 6.954, 19.186], [3.588, 6.958, 24.322], [1.806, 5.186, 19.451], [7.373, 3.456, 22.924], [2.815, 3.43, 19.224], [3.144, 6.825, 18.798], [7.258, 1.532, 19.398], [2.124, 3.456, 22.924], [7.696, 5.204, 24.745], [4.468, 3.448, 20.596], [3.194, 10.366, 19.124], [10.514, 3.946, 18.932], [3.589, 3.456, 24.318], [3.441, 8.539, 20.779], [7.818, 3.536, 19.675], [2.117, 6.958, 22.931], [11.157, 5.141, 21.123], [2.115, 10.459, 22.931], [9.798, 7.095, 20.702], [3.585, 10.459, 24.321], [10.131, 8.708, 24.687], [8.708, 1.652, 20.902], [2.05, 1.536, 19.377], [4.88, 1.708, 24.693], [4.846, 3.454, 22.736], [4.612, 6.886, 20.569], [7.365, 6.959, 22.933], [2.444, 5.205, 24.744], [11.502, 8.708, 23.217], [6.257, 5.205, 23.22], [11.246, 8.752, 21.109], [5.893, 10.521, 19.16], [6.47, 6.818, 14.856], [10.087, 10.458, 22.73], [8.725, 8.774, 20.865], [3.428, 5.246, 20.851], [7.691, 8.707, 24.747], [5.951, 1.822, 21.01], [10.533, 10.622, 15.918], [2.438, 1.711, 24.746], [4.457, 2.176, 16.53], [4.577, 10.37, 20.617], [11.21, 10.384, 19.102], [4.884, 5.207, 24.689], [10.131, 1.703, 24.69], [10.384, 4.094, 13.176], [11.097, 8.744, 13.742], [5.754, 3.151, 16.968], [9.24, 8.426, 15.691], [7.246, 8.834, 19.238], [9.984, 4.662, 17.066], [3.48, 1.652, 20.855], [5.477, 3.806, 18.74], [6.154, 9.663, 14.638], [2.743, 8.386, 14.019], [5.903, 6.455, 18.974], [5.943, 8.572, 20.986], [1.487, 7.027, 15.178], [1.93, 1.5, 17.29], [6.784, 8.576, 17.202], [8.228, 4.926, 17.727], [4.027, 7.0, 13.384], [4.154, 8.133, 16.001], [4.972, 3.992, 12.9], [7.337, 5.381, 19.425], [1.84, 8.744, 17.272], [9.871, 5.826, 15.685], [8.881, 7.041, 13.279], [8.512, 10.529, 19.008], [1.599, 10.45, 16.462], [10.129, 7.528, 14.605], [5.944, 8.344, 15.675], [11.135, 7.009, 19.242], [8.589, 1.886, 13.407]]}, "run_times": ["melt and quench of 2 cells with the learned potential PET-MAD, 64 runs (173 atoms): 3,303 to 6,552 s each on 4 vCPUs (AMD EPYC).", "r²SCAN relaxation, 128 runs (173 atoms): 122 to 1,024 s each on 16 vCPUs (AMD EPYC, Intel Xeon).", "HSE06 single point, 3 runs (173 atoms): 577 to 1,211 s each on 16 vCPUs (AMD EPYC, Intel Xeon)."]}